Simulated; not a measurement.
{"material": "PbHf₀.₇₅Sn₀.₂₅O₃/BiIn₀.₂₅Lu₀.₇₅O₃ on SrSnO₃(001)", "family": "junctions of perovskite oxides", "design": {"substrate": "SrSnO3", "face": "001", "first": "PbHf0.75Sn0.25O3", "second": "BiIn0.25Lu0.75O3"}, "junction": "PbHf₀.₇₅Sn₀.₂₅O₃/BiIn₀.₂₅Lu₀.₇₅O₃ on SrSnO₃(001)", "structure": "perovskite", "substrate": "SrSnO₃", "face": "(001)", "method": {"program": "dft", "version": "0.2.0 for most permittivities and relaxations of superlattices", "settings": "PAW at 520 eV. Each layer is relaxed in r²SCAN as a strained bulk crystal. Its band edges are those of a dielectric-dependent hybrid, which is PBE0 with its share of exact exchange set once to the inverse of the layer's electronic permittivity in r²SCAN. r²SCAN adds the shifts from a finer k-mesh and from spin–orbit coupling. The potentials at the atoms of an r²SCAN superlattice line up the two layers, whose middles are held while the interfaces relax, and the barriers are the mean of its two interfaces'."}, "check_against_measurements": {"summary": "The barrier for holes was compared with five measured junctions (Schafranek et al., 2011; Treske et al., 2015; Baniecki et al., 2017; Kim et al., 2019; Hoffmann et al., 2026), which are too few for a verdict. Two of the five are photoemission values that their authors think 0.3 and 0.4 eV too small, and two more junctions were left out since laboratories disagree. Its mean error was 0.58 eV in a value, more than the measured values' mean size of 0.34 eV, and 0.43 eV in a change between two junctions, which beats predicting no change (0.73 eV) only through one of the five. Two barriers calculated as 1.1 eV were measured as 0.16 and 0.30 eV, and one calculated as −0.54 eV as 0.15 eV. HSE06, which hadn't been chosen beforehand, did better on the same five, with 0.37 eV in a value and 0.16 eV in a change. The barrier for electrons did worse than predicting no change, with a mean error of 1.2 eV on six junctions, whose values were derived from valence offsets and gaps, or from tunnelling fits that their authors call underestimates (Kim et al., 2017 and 2019; Cho et al., 2021). Alloys and the gaps are unchecked.", "properties": {"barrier for holes": {"bar": "missed, with too few cases, an error in a change of 0.43 eV, against a bar of 0.35 and 0.73 for predicting no change, and an error in a value of 0.58 eV, against a bar of 0.17", "least_change_taken_as_resolved": "0.75 eV"}}, "failed": {"barrier for electrons": "an error in a change of 0.83 eV, against a bar of 0.13 and 0.27 for predicting no change"}}, "warnings": "An alloy is one small ordered cell, the interfaces are undoped, and the atoms don't vibrate. Whether a layer could be grown, or would relax its strain, separate or take another structure, is untested. Each bulk layer keeps a centre of inversion, so a ferroelectric is calculated unpolarised. The superlattice's free planes can polarise. In five junctions with a titanate, barring their moves in the plane changed the r²SCAN line-up by up to 0.05 eV. Relaxed in the DFT code's r²SCAN, eleven alloys' lattice constants lay from 0.1% below to 0.8% above the interpolated ones, so an alloy's strains can be out by that much. Two B cations in equal amounts are in rock-salt order, whose gap may be far from a random alloy's. The layers share an AO plane at one interface and a BO₂ plane at the other, and the barriers are the mean of the two. Those planes leave no charge even where the cations' valences differ, so any electron gas is left out.", "definitions": "The barrier for electrons is the second layer's conduction edge less the first's, and that for holes is the first's valence edge less the second's. Of the four methods, the last is the result, and the only one that the check against measurements speaks of. The substrate only sets the lattice in the plane. Strain is positive under tension, against a lattice that in an alloy is interpolated linearly between calculated ones.", "barriers_from_the_first_layer_into_the_second_eV": {"r²SCAN": {"electrons": 0.902, "holes": -0.337}, "HSE06": {"electrons": 0.95, "holes": -0.305}, "dielectric-dependent hybrid": {"electrons": 0.968, "holes": -0.265}, "that hybrid with spin–orbit coupling": {"electrons": 0.784, "holes": -0.271}}, "calculated_alignment": "staggered (type II)", "layers": [{"material": "PbHf₀.₇₅Sn₀.₂₅O₃", "is_an_ordered_model_of_an_alloy": true, "strains_along_the_cell_vectors_in_the_plane_percent": [-1.33, -1.33], "principal_strains_in_the_plane_percent": [-1.33, -1.33], "strain_along_the_growth_percent": 1.46, "mean_bonds_A": {"Hf–O": 2.078, "Sn–O": 2.061}, "mean_B_O_B_angles_degrees": {"in the plane": 158.2, "across the plane": 164.9}, "electronic_permittivity_r2scan": 5.7, "share_of_exact_exchange": 0.176, "orbitals_of_the_edges_r2scan": {"valence": {"O 2p": 0.747, "Pb 6s": 0.24, "Pb 6p": 0.007}, "conduction": {"O 2s": 0.15, "O 2p": 0.042, "Hf 5s": 0.007, "Hf 5d": 0.041, "Pb 6p": 0.757}}, "gap_eV": {"r²SCAN": 2.704, "HSE06": 3.279, "dielectric-dependent hybrid": 3.444, "that hybrid with spin–orbit coupling": 3.119}, "structure_before_relaxing_A": {"symbols": ["O", "O", "O", "O", "O", "O", "O", "O", "O", "O", "O", "O", "Hf", "Hf", "Hf", "Sn", "Pb", "Pb", "Pb", "Pb"], "cell": [[5.723, 0.0, 0.0], [0.0, 5.723, 0.0], [0.0, 0.0, 8.268035]], "positions": [[1.287675, 1.573825, -0.206712], [4.149175, 1.287675, 0.206712], [1.573825, 4.435325, -0.206712], [4.435325, 4.149175, 0.206712], [0.286135, 0.0, 2.067009], [2.575365, 2.8615, 2.067009], [1.573825, 1.287675, 4.34073], [4.435325, 1.573825, 3.927306], [1.287675, 4.149175, 4.34073], [4.149175, 4.435325, 3.927306], [-0.286135, 0.0, 6.201026], [3.147635, 2.8615, 6.201026], [0.0, 0.0, 0.0], [2.8615, 2.8615, 0.0], [0.0, 0.0, 4.134018], [2.8615, 2.8615, 4.134018], [2.8615, 0.0, 2.067009], [0.0, 2.8615, 2.067009], [2.8615, 0.0, 6.201026], [0.0, 2.8615, 6.201026]]}, "structure_after_relaxing_A": {"symbols": ["O", "O", "O", "O", "O", "O", "O", "O", "O", "O", "O", "O", "Hf", "Hf", "Hf", "Sn", "Pb", "Pb", "Pb", "Pb"], "cell": [[5.723, 0.0, 0.0], [0.0, 5.723, 0.0], [0.033251, -0.035822, 8.321736]], "positions": [[1.18776, 1.672632, 8.11365], [3.994392, 1.133633, -5.7e-05], [1.761859, 4.553545, 8.321793], [4.568492, 4.014546, 0.208086], [0.19874, 0.178435, 2.079116], [2.669421, 2.649734, 2.083908], [1.662805, 1.210775, 4.384009], [4.53233, 1.652206, 4.158317], [1.223921, 4.034972, 4.16342], [4.093447, 4.476403, 3.937727], [5.557511, -0.214257, 6.24262], [3.08683, 3.037444, 6.237828], [-0.0, -0.0, 0.0], [2.8615, 2.8615, -0.0], [0.016626, -0.017911, 4.160868], [2.878126, 2.843589, 4.160868], [2.816866, 0.050071, 2.052735], [0.05675, 2.806931, 2.128765], [2.939386, -0.085893, 6.269001], [-0.023499, 2.880246, 6.192971]]}}, {"material": "BiIn₀.₂₅Lu₀.₇₅O₃", "is_an_ordered_model_of_an_alloy": true, "strains_along_the_cell_vectors_in_the_plane_percent": [-2.35, -2.35], "principal_strains_in_the_plane_percent": [-2.35, -2.35], "strain_along_the_growth_percent": 2.19, "mean_bonds_A": {"In–O": 2.18, "Lu–O": 2.207}, "mean_B_O_B_angles_degrees": {"in the plane": 137.4, "across the plane": 139.4}, "electronic_permittivity_r2scan": 5.54, "share_of_exact_exchange": 0.181, "orbitals_of_the_edges_r2scan": {"valence": {"O 2p": 0.755, "In 5p": 0.006, "Lu 4f": 0.034, "Bi 6s": 0.187, "Bi 6p": 0.013}, "conduction": {"O 2s": 0.16, "O 2p": 0.167, "In 5s": 0.031, "Lu 6s": 0.018, "Lu 5d": 0.114, "Bi 6p": 0.504}}, "gap_eV": {"r²SCAN": 3.269, "HSE06": 3.924, "dielectric-dependent hybrid": 4.148, "that hybrid with spin–orbit coupling": 3.632}, "structure_before_relaxing_A": {"symbols": ["O", "O", "O", "O", "O", "O", "O", "O", "O", "O", "O", "O", "In", "Lu", "Lu", "Lu", "Bi", "Bi", "Bi", "Bi"], "cell": [[5.723, 0.0, 0.0], [0.0, 5.723, 0.0], [0.0, 0.0, 8.407338]], "positions": [[1.287675, 1.573825, -0.210201], [4.149175, 1.287675, 0.210201], [1.573825, 4.435325, -0.210201], [4.435325, 4.149175, 0.210201], [0.286126, 0.0, 2.101835], [2.575374, 2.8615, 2.101835], [1.287675, 1.573825, 4.413871], [4.149175, 1.287675, 3.993468], [1.573825, 4.435325, 4.413871], [4.435325, 4.149175, 3.993468], [-0.286126, 0.0, 6.305504], [3.147626, 2.8615, 6.305504], [0.0, 0.0, 0.0], [2.8615, 2.8615, 0.0], [0.0, 0.0, 4.203669], [2.8615, 2.8615, 4.203669], [2.8615, 0.0, 2.101835], [0.0, 2.8615, 2.101835], [2.8615, 0.0, 6.305504], [0.0, 2.8615, 6.305504]]}, "structure_after_relaxing_A": {"symbols": ["O", "O", "O", "O", "O", "O", "O", "O", "O", "O", "O", "O", "In", "Lu", "Lu", "Lu", "Bi", "Bi", "Bi", "Bi"], "cell": [[5.723, 0.0, 0.0], [0.0, 5.723, 0.0], [0.023827, -0.018746, 8.469404]], "positions": [[1.02307, 1.778621, 7.9554], [3.909003, 1.04614, 0.544802], [1.837824, 4.658113, 7.924601], [4.723757, 3.925633, 0.514003], [0.766468, 0.217743, 2.109593], [2.12115, 3.060468, 2.114832], [1.018737, 1.81976, 4.803503], [3.877383, 1.019909, 3.673715], [1.869443, 4.684345, 4.795688], [4.72809, 3.884494, 3.665901], [4.980359, -0.236489, 6.35981], [3.625676, 2.643786, 6.354572], [-0.0, -0.0, -0.0], [2.8615, 2.8615, -0.0], [0.011913, -0.009373, 4.234702], [2.873413, 2.852127, 4.234702], [2.942875, -0.211963, 2.102372], [-0.049174, 2.643716, 2.085017], [2.803951, 0.193217, 6.367032], [0.073001, 3.060538, 6.384387]]}}], "superlattice": {"thicknesses_A": {"BiIn₀.₂₅Lu₀.₇₅O₃": 23.3, "PbHf₀.₇₅Sn₀.₂₅O₃": 27.0}, "atoms_held": [1, 3, 6, 8, 11, 14, 17, 20, 23, 26, 29, 31, 34, 36, 39, 42, 45, 48, 51, 53, 56, 59, 63, 66, 70, 73, 76, 79, 82, 85, 89, 92, 95, 98, 102, 105, 108, 111, 115, 118], "structure_before_relaxing_A": {"symbols": ["O", "O", "O", "O", "O", "O", "O", "O", "O", "O", "O", "O", "O", "O", "O", "O", "O", "O", "O", "O", "O", "O", "O", "O", "O", "O", "O", "O", "O", "O", "O", "O", "O", "In", "In", "In", "Lu", "Lu", "Lu", "Lu", "Lu", "Lu", "Lu", "Lu", "Bi", "Bi", "Bi", "Bi", "Bi", "Bi", "Bi", "Bi", "Bi", "Bi", "Bi", "O", "O", "O", "O", "O", "O", "O", "O", "O", "O", "O", "O", "O", "O", "O", "O", "O", "O", "O", "O", "O", "O", "O", "O", "O", "O", "O", "O", "O", "O", "O", "O", "O", "O", "O", "O", "O", "O", "O", "Hf", "Hf", "Hf", "Hf", "Hf", "Hf", "Hf", "Hf", "Hf", "Hf", "Sn", "Sn", "Sn", "Pb", "Pb", "Pb", "Pb", "Pb", "Pb", "Pb", "Pb", "Pb", "Pb", "Pb", "Pb", "Pb"], "cell": [[5.723, 0.0, 0.0], [0.0, 5.723, 0.0], [0.17359, -0.167973, 50.336503]], "positions": [[1.172833, 1.629394, 49.822499], [1.02307, 1.778621, 7.9554], [1.046897, 1.759875, 16.424804], [3.93283, 1.027394, 9.014206], [3.956657, 1.008648, 17.48361], [1.987587, 4.508886, 49.7917], [1.837824, 4.658113, 7.924601], [1.861651, 4.639367, 16.394005], [4.747584, 3.906887, 8.983407], [4.771411, 3.888141, 17.452811], [0.766468, 0.217743, 2.109593], [0.790295, 0.198997, 10.578997], [0.814122, 0.180251, 19.048401], [2.12115, 3.060468, 2.114832], [2.144977, 3.041722, 10.584236], [2.168804, 3.022976, 19.05364], [1.018737, 1.81976, 4.803503], [1.042564, 1.801014, 13.272907], [1.066391, 1.782268, 21.742311], [3.877383, 1.019909, 3.673715], [3.90121, 1.001163, 12.143119], [3.925037, 0.982417, 20.612523], [1.869443, 4.684345, 4.795688], [1.89327, 4.665599, 13.265092], [1.917097, 4.646853, 21.734496], [4.72809, 3.884494, 3.665901], [4.751917, 3.865748, 12.135305], [4.775744, 3.847002, 20.604709], [4.980359, 5.486511, 6.35981], [5.004186, 5.467765, 14.829214], [3.625676, 2.643786, 6.354572], [3.649503, 2.62504, 14.823976], [3.67333, 2.606294, 23.29338], [0.0, 0.0, 0.0], [5.746827, -0.018746, 8.469404], [5.770654, -0.037492, 16.938808], [2.885327, 2.842754, 8.469404], [2.909154, 2.824008, 16.938808], [5.734913, -0.009373, 4.234702], [5.75874, -0.028119, 12.704106], [5.782567, -0.046865, 21.17351], [2.873413, 2.852127, 4.234702], [2.89724, 2.833381, 12.704106], [2.921067, 2.814635, 21.17351], [2.942875, 5.511037, 2.102372], [2.966702, 5.492291, 10.571776], [2.990529, 5.473545, 19.04118], [5.673826, 2.643716, 2.085017], [5.697653, 2.62497, 10.554421], [5.72148, 2.606224, 19.023825], [2.803951, 0.193217, 6.367032], [2.827778, 0.174471, 14.836436], [0.073001, 3.060538, 6.384387], [0.096828, 3.041792, 14.853791], [0.120655, 3.023046, 23.323195], [1.228346, 1.647947, 25.163209], [1.261597, 1.612125, 33.484945], [1.294848, 1.576303, 41.806681], [4.068229, 1.073126, 25.371238], [4.10148, 1.037304, 33.692974], [4.134731, 1.001482, 42.01471], [4.167982, 0.96566, 50.336446], [1.802445, 4.52886, 25.371352], [1.835696, 4.493038, 33.693088], [1.868947, 4.457216, 42.014824], [4.642329, 3.954039, 25.579381], [4.67558, 3.918217, 33.901117], [4.708831, 3.882395, 42.222853], [4.568492, 4.014546, 0.208086], [0.272577, 0.117928, 27.450411], [0.305828, 0.082106, 35.772147], [0.339079, 0.046284, 44.093883], [2.743258, 2.589227, 27.455203], [2.776509, 2.553405, 35.776939], [2.80976, 2.517583, 44.098675], [1.736642, 1.150268, 29.755304], [1.769893, 1.114446, 38.07704], [1.803144, 1.078624, 46.398776], [4.606167, 1.591699, 29.529612], [4.639418, 1.555877, 37.851348], [4.672669, 1.520055, 46.173084], [1.297758, 3.974465, 29.534715], [1.331009, 3.938643, 37.856451], [1.36426, 3.902821, 46.178187], [4.167284, 4.415896, 29.309022], [4.200535, 4.380074, 37.630758], [4.233786, 4.344252, 45.952494], [5.598097, 5.484058, 23.292179], [5.631348, 5.448236, 31.613915], [5.664599, 5.412414, 39.935651], [5.69785, 5.376592, 48.257387], [3.160667, 2.976937, 31.609123], [3.193918, 2.941115, 39.930859], [3.227169, 2.905293, 48.252595], [5.796837, -0.060507, 25.371295], [5.830088, -0.096329, 33.693031], [5.863339, -0.132151, 42.014767], [2.935337, 2.800993, 25.371295], [2.968588, 2.765171, 33.693031], [3.001839, 2.729349, 42.014767], [2.8615, 2.8615, -0.0], [5.813463, -0.078418, 29.532163], [5.846714, -0.11424, 37.853899], [5.879965, -0.150062, 46.175635], [2.951963, 2.783082, 29.532163], [2.985214, 2.74726, 37.853899], [3.018465, 2.711438, 46.175635], [2.890703, -0.010436, 27.42403], [2.923954, -0.046258, 35.745766], [2.957205, -0.08208, 44.067502], [0.130587, 2.746424, 27.50006], [0.163838, 2.710602, 35.821796], [0.197089, 2.67478, 44.143532], [2.979972, 5.612422, 23.31856], [3.013223, 5.5766, 31.640296], [3.046474, 5.540778, 39.962032], [3.079725, 5.504956, 48.283768], [5.773338, 2.819739, 31.564266], [5.806589, 2.783917, 39.886002], [5.83984, 2.748095, 48.207738]]}, "structure_after_relaxing_A": {"symbols": ["O", "O", "O", "O", "O", "O", "O", "O", "O", "O", "O", "O", "O", "O", "O", "O", "O", "O", "O", "O", "O", "O", "O", "O", "O", "O", "O", "O", "O", "O", "O", "O", "O", "In", "In", "In", "Lu", "Lu", "Lu", "Lu", "Lu", "Lu", "Lu", "Lu", "Bi", "Bi", "Bi", "Bi", "Bi", "Bi", "Bi", "Bi", "Bi", "Bi", "Bi", "O", "O", "O", "O", "O", "O", "O", "O", "O", "O", "O", "O", "O", "O", "O", "O", "O", "O", "O", "O", "O", "O", "O", "O", "O", "O", "O", "O", "O", "O", "O", "O", "O", "O", "O", "O", "O", "O", "O", "Hf", "Hf", "Hf", "Hf", "Hf", "Hf", "Hf", "Hf", "Hf", "Hf", "Sn", "Sn", "Sn", "Pb", "Pb", "Pb", "Pb", "Pb", "Pb", "Pb", "Pb", "Pb", "Pb", "Pb", "Pb", "Pb"], "cell": [[5.723, 0.0, 0.0], [0.0, 5.723, 0.0], [0.17359, -0.167973, 50.336503]], "positions": [[1.254917, 1.669209, 50.112491], [1.02307, 1.778621, 7.9554], [1.036823, 1.772308, 16.429218], [3.93283, 1.027394, 9.014206], [3.967563, 1.025993, 17.502826], [2.057777, 4.525871, 50.148555], [1.837824, 4.658113, 7.924601], [1.855416, 4.646135, 16.391741], [4.747584, 3.906887, 8.983407], [4.762249, 3.907222, 17.505583], [0.719497, 0.240182, 2.142781], [0.790295, 0.198997, 10.578997], [0.800582, 0.268094, 19.007676], [2.203199, 3.062367, 2.075761], [2.144977, 3.041722, 10.584236], [2.17781, 2.980077, 19.03189], [1.032448, 1.830245, 4.792391], [1.042564, 1.801014, 13.272907], [1.084626, 1.806175, 21.713605], [3.947311, 1.085181, 3.596486], [3.90121, 1.001163, 12.143119], [4.003922, 1.034744, 20.531045], [1.895634, 4.709283, 4.7623], [1.89327, 4.665599, 13.265092], [1.991088, 4.715512, 21.416088], [4.729123, 3.899615, 3.655008], [4.751917, 3.865748, 12.135305], [4.900555, 3.751636, 20.994901], [4.972938, 5.491207, 6.365882], [5.004186, 5.467765, 14.829214], [3.63267, 2.641651, 6.350441], [3.649503, 2.62504, 14.823976], [3.496181, 2.767033, 23.329625], [0.025364, -0.026315, 0.035932], [5.746827, -0.018746, 8.469404], [5.753086, -0.035357, 16.919127], [2.885327, 2.842754, 8.469404], [2.918673, 2.831534, 16.942419], [5.717318, -0.005639, 4.243473], [5.75874, -0.028119, 12.704106], [5.839465, -0.008998, 21.154516], [2.896038, 2.859105, 4.223141], [2.89724, 2.833381, 12.704106], [2.881613, 2.807556, 21.157594], [2.900945, 5.521317, 2.037871], [2.966702, 5.492291, 10.571776], [2.958918, 5.494202, 19.072924], [5.65778, 2.623765, 2.063324], [5.697653, 2.62497, 10.554421], [5.736967, 2.576643, 19.068741], [2.795789, 0.194088, 6.365656], [2.827778, 0.174471, 14.836436], [0.077608, 3.055608, 6.373724], [0.096828, 3.041792, 14.853791], [-0.045582, 3.119803, 23.162075], [1.295234, 1.62764, 25.065066], [1.261597, 1.612125, 33.484945], [1.288941, 1.585897, 41.829726], [4.160959, 1.164262, 25.648996], [4.10148, 1.037304, 33.692974], [4.170102, 1.035589, 42.096734], [4.123653, 1.028135, 50.840316], [1.774269, 4.494727, 25.153874], [1.835696, 4.493038, 33.693088], [1.89244, 4.481213, 41.921256], [4.61516, 4.027167, 25.66635], [4.67558, 3.918217, 33.901117], [4.707699, 3.889446, 42.236157], [4.572823, 3.973127, 0.49407], [0.39906, -0.080468, 27.460899], [0.305828, 0.082106, 35.772147], [0.444232, -0.04025, 44.098609], [2.653064, 2.729525, 27.464684], [2.776509, 2.553405, 35.776939], [2.69995, 2.793558, 44.09798], [1.731456, 1.159567, 29.762625], [1.769893, 1.114446, 38.07704], [1.445262, 1.46029, 46.409149], [4.557708, 1.540525, 29.441335], [4.639418, 1.555877, 37.851348], [4.332739, 1.204244, 45.927426], [1.309621, 3.985453, 29.666106], [1.331009, 3.938643, 37.856451], [1.762438, 4.319348, 46.377648], [4.210712, 4.374231, 29.284769], [4.200535, 4.380074, 37.630758], [4.551404, 4.037925, 45.93918], [5.425134, 5.451516, 23.328795], [5.598877, 5.458717, 31.618293], [5.664599, 5.412414, 39.935651], [5.543183, 5.734712, 48.248232], [3.193501, 2.948497, 31.612132], [3.193918, 2.941115, 39.930859], [3.311784, 2.750809, 48.287964], [5.799924, 0.003398, 25.388592], [5.830088, -0.096329, 33.693031], [5.874243, -0.149657, 42.021644], [2.955871, 2.829101, 25.404365], [2.968588, 2.765171, 33.693031], [2.989496, 2.716291, 42.019614], [2.798647, 2.867564, 0.010623], [5.835825, -0.060907, 29.532222], [5.846714, -0.11424, 37.853899], [5.853138, -0.163993, 46.186358], [2.94069, 2.787202, 29.534896], [2.985214, 2.74726, 37.853899], [3.022179, 2.713973, 46.180502], [2.941417, -0.021991, 27.464305], [2.923954, -0.046258, 35.745766], [2.965107, -0.292312, 44.090284], [0.079191, 2.899958, 27.507387], [0.163838, 2.710602, 35.821796], [0.156832, 2.582852, 44.106352], [2.851235, 5.808577, 23.314576], [3.021636, 5.585083, 31.647005], [3.046474, 5.540778, 39.962032], [3.006958, 5.526454, 48.207125], [5.770308, 2.839014, 31.572035], [5.806589, 2.783917, 39.886002], [5.890245, 2.539753, 48.210384]]}}, "run_times": ["r²SCAN relaxation of a strained layer in the DFT code, 4 runs (20 atoms): 103 to 198 s each on 16 vCPUs (AMD EPYC, Intel Xeon).", "r²SCAN bands and permittivity of a strained layer in the DFT code, 2 runs (20 atoms): 194 to 624 s each on 16 vCPUs (AMD EPYC, Intel Xeon).", "r²SCAN, HSE06, dielectric-dependent hybrid and spin–orbit levels of a strained layer in the DFT code, 2 runs (20 atoms): 284 to 339 s each on 16 vCPUs (AMD EPYC, Intel Xeon).", "r²SCAN relaxation of the superlattice (120 atoms): 752 s on 16 vCPUs (Intel Xeon)."]}